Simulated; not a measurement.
{"title": "the first reaction of I₂ near the Si–Si back bond of (*Si)₃SiI, on Si(111), with one H on each top Si atom", "sort": "an etchant's first reaction at a bond", "process": "chemical etching, by neutral molecules or atoms in a vacuum, with no ions, light or solvent", "equation": "the surface + I₂(g) → I (on a further Si48) + I (on a further Si49), with the surface's Si39–Si49 parted, and Si39–H66 formed", "notation": "A star marks an atom that is bound to the rest of the solid, a dot a dangling bond, and (g) one molecule or atom in the gas.", "surface": "Si(111), with one H on each top Si atom. On the reacting Si atom, I took the place of H.", "molecules": ["I₂, iodine"], "method": {"slab": "The slab was cut from the bulk crystal, with 3 bilayers and an H-capped back. The lowest bilayer and its H are held. For this record DFT relaxed all but the 27 held atoms of the slab's 72 (Si₅₄H₁₇I), in a periodic cell of 11.53 by 11.53 Å at 120° (1.15 nm²) that is 27.5 Å high. The cell's sides and the held atoms' places were set beforehand, with our DFT code, another plane-wave PAW code.", "dft": "Plane-wave PAW DFT in VASP 6.6.1, with a cutoff of 500 eV, a 2×2 mesh of k-points shifted from Γ by 0.5 and 0.5 of a step, Gaussian smearing of 0.01 eV and a dipole correction. Each gas is one molecule in a box, at the same cutoff. The PAW datasets are VASP's H_GW, I and Si, whose projectors are applied in real space on slabs. Structures were converged on r²SCAN+rVV10's own forces, to 0.03 eV/Å unless a doubt says otherwise, by our optimiser, in which a learned potential only chooses the next point. Each energy is then a single point from a fresh start, with its total moment held at a whole number. Where a closed shell on a slab had orbitals that polarise easily, or a narrow gap, a start with opposed moments was tried too, and a triplet if that won, if the gap was narrow or, in r²SCAN+rVV10, if one atom had filled and empty levels close together. A molecule with a small gap was tried at other total moments. Other methods began from r²SCAN+rVV10's moments, and on a slab kept an open shell's total. The lowest state is given, and that search can miss a lower one. The values in HSE06-D3(BJ), rev-vdW-DF2 and RPBE are such single points on r²SCAN+rVV10's structures, and not those methods' own minima or saddles. RPBE has no dispersion term, so can put a state that dispersion binds, as it does a large adsorbed molecule, far too high. Short launches in RPBE start each run, seed its spins, and print the charges of r²SCAN+rVV10's orbitals, which they then hold still. Their energies and forces, of which VASP can warn, aren't used. HSE06's exact exchange is on VASP's coarser grid (PRECFOCK = Fast), which by an estimate puts about 1% of such cases off by 0.02 to 0.05 eV, or over 10% of a small value.", "search": "Paths were searched with the potential PET-MAD (PET-MAD-S 1.6, learned from r²SCAN without spin), with D3(BJ) added. From 7 choices of reacting atoms it relaxed 98 poses with the bonds half made, tried to climb from 17 of them to saddles, and drove the bonds from 10 other starts, and found 6 paths, repeats included. The choices were of these sorts: end on; side on. 5 of the lowest paths were then tried in DFT. The record gives one that runs downhill from the gas if there is one, and otherwise the lowest, preferring those without side reactions. Each saddle has a negative curvature in DFT, and was followed down on both sides. A lower path, or another reaction altogether, may exist. Any barrier between the gas and the path's start wasn't searched for in DFT. Beside those counts, a second search from 37 new starts, with another learned potential, offered DFT two further paths. Paths that begin after some other reaction were refused. That was so for 6 of the first search's tries, so another reaction may come first.", "zero_point_terms": "They are harmonic, from the vibrations of 9 atoms at and around the reacting bonds, with all the others held. DFT's are from central differences of 0.03 Å, which soften the turning of an X–H, so that a free H₂'s or HF's reads up to about 200i cm⁻¹. "}, "known_errors": ["Where 17 saddles from the same search were set against experiments, mostly for small molecules on silicon and metals, r²SCAN+rVV10's energy from the gas was off by 0.38 eV on average (70% of their mean size), and too low in 16. Against seven measured activation energies of eliminations from silanes, halodisilanes and germanes in the gas, r²SCAN+rVV10 with zero-point terms was off by 0.18 eV on average (8%), and missed our mark on the changes between like reactions (0.28 eV off, or about 100% of their mean size). On those molecules ωB97M-V (7%) and CCSD(T) (5%) met our marks. The highest step of one atom's removal didn't predict the measured activation energies of eight whole etches of Si and SiO₂, and missed our mark. Three of those, all by halogens or their atoms, had a stage for which no path to a stable product was found, and the other five were off by 0.8 eV on average (about 80%). These checks, and any counts of repeated searches, are from calculations in our DFT code, another code. The quickest 26 of 28 steps that were searched afresh in both codes had the same sort of outcome, though in one a search found only a part of the path. Their r²SCAN+rVV10 barriers and other energies differed by a mean 0.018 eV (under 2%), and by at most 0.05 eV but for two reaction energies (0.13 and 0.28 eV), whose searches probably found different products. The other 2 weren't compared.", "In a random 44 steps with a whole barrier, a harder search from another seed moved that by a mean 0.04 eV (3%), and lowered no highest saddle by over 0.05 eV, but in two it found only a barrier 0.3 or 0.5 eV (5 or 48%) higher. Of eight with a partial or stray path, it lowered one by 1.05 eV (75% of those barriers' mean). Of 11 with no barrier, it gave a saddle in one. ", "Energies are electronic ones, extrapolated to no smearing, with no zero-point, thermal or entropy terms and no spin–orbit coupling. They hold for this slab and coverage, and the slab's size wasn't varied for this case.", "Only this bond was searched, so the etchant may react more easily at another. "], "doubts": ["Some of these results are doubtful; see the notes after them."], "reacting_bonds": {"mechanism_searched": "A search for the cleavage of just this bond found no path from the whole etchant and surface. So this one asked only for one I–I bond's parting beside it, and the equation tells what followed.", "how_the_search_began": "end on", "bonds_to_break": ["I73–I74"], "pairs_that_the_search_drew_together": ["Si37–I73"]}, "outcome": "Two saddles were found on the path.", "values": [{"quantity": "barrier", "definition": "The energy of saddle 1 less that of the adsorbed complex. It's the path's largest rise from a minimum to a later saddle. The path itself starts 0.05 eV above the latter, and no barrier between those two was calculated. Each method takes its own largest such value, among the sound states that it calculated, so in rev-vdW-DF2 and RPBE it's from the adsorbed complex to saddle 2.", "eV": {"r²SCAN+rVV10": 1.03, "HSE06-D3(BJ)": 1.12, "rev-vdW-DF2": 0.97, "RPBE": 1.5}, "agreement": "The slab's 3 methods with dispersion span 0.15 eV, or 15% of r²SCAN+rVV10's value.", "zero_point_term_to_add_eV": {"r²SCAN+rVV10": -0.05}}, {"quantity": "saddle's energy from the gas", "definition": "The energy of saddle 1 less that of the reactants apart. It's negative where the saddle lies below the gas's level. Each method takes its own largest such value, among the sound states that it calculated, so in rev-vdW-DF2 and RPBE it's from the reactants apart to saddle 2.", "eV": {"r²SCAN+rVV10": 0.68, "HSE06-D3(BJ)": 0.63, "rev-vdW-DF2": 0.55, "RPBE": 1.51}, "agreement": "The slab's 3 methods with dispersion agree on the sign, and span 0.13 eV, or 19% of r²SCAN+rVV10's value. RPBE, without dispersion, has the same sign as r²SCAN+rVV10.", "zero_point_term_to_add_eV": {"r²SCAN+rVV10": -0.04}}, {"quantity": "reverse barrier", "definition": "The energy of saddle 1 less that of the path's end. It's the largest such rise on the way back from the path's end. Each method takes its own largest such value, among the sound states that it calculated, so in rev-vdW-DF2 and RPBE it's from the path's end to saddle 2.", "eV": {"r²SCAN+rVV10": 0.34, "HSE06-D3(BJ)": 0.51, "rev-vdW-DF2": 0.31, "RPBE": 0.26}, "agreement": "The slab's 3 methods with dispersion span 0.20 eV, or 59% of r²SCAN+rVV10's value.", "zero_point_term_to_add_eV": {"r²SCAN+rVV10": -0.04}}, {"quantity": "largest rise", "definition": "Each method's own largest rise from one state to a later one, between the reactants and the products, among the states that it calculated. In r²SCAN+rVV10 it's from the adsorbed complex to saddle 1.", "eV": {"r²SCAN+rVV10": 1.03, "HSE06-D3(BJ)": 1.12, "rev-vdW-DF2": 0.97, "RPBE": 1.51}, "agreement": "The slab's 3 methods with dispersion span 0.15 eV, or 15% of r²SCAN+rVV10's value.", "zero_point_term_to_add_eV": {"r²SCAN+rVV10": -0.05}}, {"quantity": "adsorption energy", "definition": "The energy of the adsorbed complex less that of the reactants apart. It's negative where the gas binds, before it reacts. Only places near the reacting sites were searched.", "eV": {"r²SCAN+rVV10": -0.36, "HSE06-D3(BJ)": -0.49, "rev-vdW-DF2": -0.42, "RPBE": 0.0}, "agreement": "The slab's 3 methods with dispersion agree on the sign, and span 0.13 eV, or 36% of r²SCAN+rVV10's value.", "zero_point_term_to_add_eV": {"r²SCAN+rVV10": 0.01}}, {"quantity": "reaction energy", "definition": "The energy of the path's end less that of the reactants apart. It's negative where the step releases energy. The product is the minimum in which this path ends, and may not be the lowest.", "eV": {"r²SCAN+rVV10": 0.34, "HSE06-D3(BJ)": 0.12, "rev-vdW-DF2": 0.25, "RPBE": 1.25}, "agreement": "The slab's 3 methods with dispersion agree on the sign, and span 0.22 eV, or 65% of r²SCAN+rVV10's value. RPBE, without dispersion, has the same sign as r²SCAN+rVV10.", "zero_point_term_to_add_eV": {"r²SCAN+rVV10": 0.0}}], "rate_constants": {"about": "log₁₀ of rates in s⁻¹ over one saddle at one site, by harmonic transition-state theory. Each takes its method's energies, and r²SCAN+rVV10's quantum vibrations of the atoms that the zero-point terms cover, with those under 50 cm⁻¹ raised to that. The spread is that of the methods with dispersion. It isn't the whole error, since tunnelling, other paths, anharmonic motion and the other atoms' entropy are left out. None is given where a barrier is too low for the theory, or from a molecule that the method binds by under 3kT. They haven't been checked against measurements, and aren't rates of growth or etching.", "tables": [{"of": "From the gas over saddle 1. It's for a free site and an ideal gas at 1 Torr, and holds while adsorbed molecules mostly desorb again. None is given where they would mostly fill the site. In RPBE another of the path's rises is larger, so there the step can be slower than this.", "rates": [{"celsius": 25, "log10_per_second": {"r²SCAN+rVV10": -9.4, "HSE06-D3(BJ)": -8.6, "rev-vdW-DF2": -6.9, "RPBE": -19.4}, "spread_in_decades": 2.5}, {"celsius": 250, "log10_per_second": {"r²SCAN+rVV10": -4.3, "HSE06-D3(BJ)": -3.9, "rev-vdW-DF2": -2.9, "RPBE": -10.0}, "spread_in_decades": 1.4}, {"celsius": 600, "log10_per_second": {"r²SCAN+rVV10": -1.5, "HSE06-D3(BJ)": -1.2, "rev-vdW-DF2": -0.6, "RPBE": -4.9}, "spread_in_decades": 0.9}]}, {"of": "From the adsorbed complex over saddle 1. The molecule can desorb instead, so this doesn't rank gases by how readily they react.", "rates": [{"celsius": 25, "log10_per_second": {"r²SCAN+rVV10": -4.1, "HSE06-D3(BJ)": -5.5, "rev-vdW-DF2": -2.6, "RPBE": null}, "spread_in_decades": 2.9}, {"celsius": 250, "log10_per_second": {"r²SCAN+rVV10": 3.2, "HSE06-D3(BJ)": 2.4, "rev-vdW-DF2": 4.1, "RPBE": null}, "spread_in_decades": 1.7}, {"celsius": 600, "log10_per_second": {"r²SCAN+rVV10": 7.1, "HSE06-D3(BJ)": 6.6, "rev-vdW-DF2": 7.6, "RPBE": null}, "spread_in_decades": 1.0}]}, {"of": "Backwards from the path's end over saddle 1. ", "rates": [{"celsius": 25, "log10_per_second": {"r²SCAN+rVV10": 7.5, "HSE06-D3(BJ)": 4.6, "rev-vdW-DF2": 8.5, "RPBE": null}, "spread_in_decades": 3.9}, {"celsius": 250, "log10_per_second": {"r²SCAN+rVV10": 9.9, "HSE06-D3(BJ)": 8.2, "rev-vdW-DF2": 10.4, "RPBE": null}, "spread_in_decades": 2.2}, {"celsius": 600, "log10_per_second": {"r²SCAN+rVV10": 11.1, "HSE06-D3(BJ)": 10.1, "rev-vdW-DF2": 11.4, "RPBE": null}, "spread_in_decades": 1.3}]}]}, "states": {"about": "All of these are r²SCAN+rVV10's, unless a key names another method. An atom's number is its place in the cell, and a bonded neighbour is any atom within about 1.3 times the sum of the covalent radii, which at a saddle can be a mere contact. Energies count from the surface before the step, with any arriving gas far away. An imaginary wavenumber is from DFT's curvature along a direction that the optimiser's model gave, so its size is roughly a lower limit. Stiff vibrations are the harmonic ones above 1300 cm⁻¹, of the atoms around the reacting bonds alone. A slab's gap and edges are those of the whole thin slab at its k-points, surface states and underside included, so they aren't the material's own. Those points omit Γ, so they can overstate even the slab's gap, and serve only to compare states. Where a molecule has no bound empty level, its LUMO is a state of its box. The dipole is the whole cell's, and is positive where its positive end is on top. Bader's charges are left out where their basins were doubtful, and on a slab with covalent bonds between like atoms, where their signs can mislead. Hirshfeld's are on another scale, and are usually several times smaller. ", "in_order": [{"state": "the surface before the step", "is": "a minimum", "stiff_vibrations_per_cm": [2149, 2155], "bonded_neighbours_Å": {"Si37": "Si46 2.34, Si50 2.35, Si49 2.35, Si31 2.35"}, "hirshfeld_charges_e": {"Si37": -0.01}, "gap_eV": {"r²SCAN+rVV10": 1.43, "HSE06-D3(BJ)": 1.85}, "band_edges_from_the_vacuum_eV": {"r²SCAN+rVV10": {"highest_filled": -5.22, "lowest_empty": -3.8}, "HSE06-D3(BJ)": {"highest_filled": -5.48, "lowest_empty": -3.63}}, "dipole_e_Å": -0.11}, {"state": "the arriving gas", "is": "a molecule of I₂", "lengths_Å": {"I73–I74": 2.67}, "bonded_neighbours_Å": {"I73": "I74 2.67", "I74": "I73 2.67"}, "hirshfeld_charges_e": {"I73": 0.0, "I74": 0.0}, "homo_lumo_gap_eV": {"r²SCAN+rVV10": 2.16, "HSE06-D3(BJ)": 2.98}}, {"state": "the adsorbed complex", "is": "a minimum off the path, the lowest that was found with the gas whole, which may lie at another site", "energy_eV": -0.36, "lengths_Å": {"I73–I74": 2.71, "I73–I72": 3.38, "I73–H67": 3.14}, "stiff_vibrations_per_cm": [2170, 2172], "bonded_neighbours_Å": {"H67": "Si50 1.49", "I72": "Si46 2.52", "I73": "I74 2.71", "I74": "I73 2.71"}, "hirshfeld_charges_e": {"H67": -0.08, "I72": 0.03, "I73": 0.01, "I74": -0.05}, "gap_eV": {"r²SCAN+rVV10": 1.39, "HSE06-D3(BJ)": 1.83}, "dipole_e_Å": -0.35}, {"state": "the path's start", "is": "a minimum", "energy_eV": -0.3, "lengths_Å": {"I73–I74": 2.7, "Si37–I73": 4.42}}, {"state": "saddle 1", "is": "a saddle", "energy_eV": 0.68, "lengths_Å": {"I73–I74": 3.01, "Si37–I73": 3.88}, "imaginary_wavenumber_per_cm": 321, "stiff_vibrations_per_cm": [1853, 2181], "bonded_neighbours_Å": {"Si37": "Si49 2.34, Si46 2.34, Si31 2.36, Si50 2.36", "I73": "Si49 2.57, I74 3.01", "I74": "I73 3.01"}, "hirshfeld_charges_e": {"Si37": -0.01, "I73": 0.06, "I74": -0.24}, "gap_eV": {"r²SCAN+rVV10": 1.3, "HSE06-D3(BJ)": 1.58}, "dipole_e_Å": -0.83, "other_bonds_since_the_reactants": "Si39–H66 and Si49–I73 formed"}, {"state": "intermediate 1", "is": "a minimum", "energy_eV": 0.58, "lengths_Å": {"I73–I74": 3.16, "Si37–I73": 3.9}, "other_bonds_since_the_reactants": "Si39–H66 and Si49–I73 formed, and Si39–Si49 parted"}, {"state": "saddle 2", "is": "a saddle", "energy_eV": 0.63, "lengths_Å": {"I73–I74": 4.28, "Si37–I73": 3.99}, "stiff_vibrations_per_cm": [1937, 2196], "bonded_neighbours_Å": {"Si37": "Si49 2.33, Si50 2.34, Si46 2.35, Si31 2.36", "I73": "Si49 2.42", "I74": "none"}, "hirshfeld_charges_e": {"Si37": -0.01, "I73": 0.09, "I74": -0.35}, "gap_eV": {"r²SCAN+rVV10": 0.51, "HSE06-D3(BJ)": 0.93}, "dipole_e_Å": -0.76, "other_bonds_since_the_reactants": "Si39–H66 and Si49–I73 formed, and Si39–Si49 parted"}, {"state": "the path's end", "is": "a minimum", "energy_eV": 0.34, "lengths_Å": {"I73–I74": 5.76, "Si37–I73": 4.04}, "stiff_vibrations_per_cm": [1959, 2168], "bonded_neighbours_Å": {"Si37": "Si49 2.33, Si50 2.34, Si46 2.35, Si31 2.37", "I73": "Si49 2.44", "I74": "Si48 2.75"}, "hirshfeld_charges_e": {"Si37": -0.01, "I73": 0.05, "I74": -0.16}, "gap_eV": {"r²SCAN+rVV10": 1.15, "HSE06-D3(BJ)": 1.57}, "dipole_e_Å": -0.43, "other_bonds_since_the_reactants": "Si39–H66, Si48–I74 and Si49–I73 formed, and Si39–Si49 parted"}]}, "structures": {"about": "Positions in Å of the reacting groups and the atoms that hold them, with the vacuum along +z. The minima and saddles are r²SCAN+rVV10's. The slab is periodic in its plane, so two bonded atoms may be printed a cell apart.", "the path's start": "Si31 5.77 5.55 11.43; Si37 5.77 5.56 13.79; Si46 3.84 4.43 14.48; Si48 5.77 1.10 14.52; Si49 7.69 4.40 14.50; Si50 5.76 7.79 14.55; I73 7.83 5.99 17.68; I74 7.96 8.21 19.21", "saddle 1": "Si31 5.76 5.55 11.42; Si37 5.73 5.54 13.78; Si46 3.82 4.41 14.51; Si48 5.76 1.08 14.53; Si49 7.70 4.71 14.71; Si50 5.75 7.77 14.56; I73 7.78 5.73 17.07; I74 7.76 8.23 18.75", "saddle 2": "Si31 5.77 5.56 11.41; Si37 5.71 5.63 13.77; Si46 3.83 4.43 14.52; Si48 5.71 1.05 14.58; Si49 7.74 4.89 14.63; Si50 5.76 7.80 14.63; I73 7.91 5.01 17.04; I74 8.43 9.24 17.47", "the path's end": "Si31 5.76 5.55 11.42; Si37 5.68 5.61 13.78; Si46 3.80 4.42 14.54; Si48 5.62 0.97 14.91; Si49 7.68 4.74 14.58; Si50 5.74 7.81 14.56; I73 7.89 4.62 17.01; I74 10.02 10.14 17.15"}, "notes_on_the_results": {"doubts": ["By intermediate 1, Si39–Si49 parted too. The search didn't ask for that, and the energies include it."]}, "run_times": ["r²SCAN+rVV10 relaxation in VASP, with the learned potential PET-MAD choosing the steps (72 atoms): 437 s on 16 vCPUs (AMD EPYC).", "r²SCAN+rVV10 single point in VASP, after a rough start in RPBE, 14 runs (72 to 74 atoms): 224 to 2,090 s each on 32 vCPUs (AMD EPYC, Intel Xeon).", "search for the step's paths with the learned potential PET-MAD and D3(BJ), 2 runs (74 atoms): 1,483 to 4,643 s each on 16 vCPUs (AMD EPYC).", "starts for a second search with the learned potential PET-MAD and D3(BJ), 2 runs (74 atoms): 117 to 170 s each on 8 vCPUs (AMD EPYC).", "searches for saddles and their ends with a learned potential, and not DFT, 2 runs (74 atoms): 77 to 131 s each on one shared H100.", "r²SCAN+rVV10 relaxation in VASP, with the learned potential PET-MAD choosing the steps, 8 runs (72 to 74 atoms): 224 to 970 s each on 32 vCPUs (AMD EPYC, Intel Xeon).", "r²SCAN+rVV10 relaxation of a molecule in VASP, with the learned potential PET-MAD choosing the steps (2 atoms): 155 s on 8 vCPUs (AMD EPYC).", "r²SCAN+rVV10 single point of a molecule in VASP, after a rough start in RPBE (2 atoms): 278 s on 8 vCPUs (AMD EPYC).", "r²SCAN+rVV10 search for saddles and their ends in VASP, with the learned potential PET-MAD choosing the steps, 2 runs (74 atoms): 4,775 to 39,521 s each on 32 vCPUs (AMD EPYC, Intel Xeon).", "search for the lowest product with the learned potential PET-MAD and D3(BJ) (74 atoms): 131 s on 16 vCPUs (Intel Xeon).", "rev-vdW-DF2 single point of a molecule in VASP, after a rough start in RPBE (2 atoms): 282 s on 8 vCPUs (AMD EPYC).", "RPBE single point of a molecule in VASP, after a rough start in RPBE (2 atoms): 59 s on 8 vCPUs (Intel Xeon).", "HSE06-D3(BJ) single point of a molecule in VASP, after a rough start in RPBE (2 atoms): 81 s on 8 vCPUs (Intel Xeon).", "rev-vdW-DF2 single point in VASP, after a rough start in RPBE, 7 runs (72 to 74 atoms): 190 to 1,072 s each on 16 vCPUs (AMD EPYC, Intel Xeon).", "RPBE single point in VASP, after a rough start in RPBE, 7 runs (72 to 74 atoms): 143 to 605 s each on 16 vCPUs (AMD EPYC, Intel Xeon).", "HSE06-D3(BJ) single point in VASP, after a rough start in RPBE, 7 runs (72 to 74 atoms): 683 to 5,883 s each on 32 vCPUs (AMD EPYC, Intel Xeon).", "r²SCAN+rVV10 force constants by finite differences in VASP, 8 runs (72 to 74 atoms): 2,339 to 12,020 s each on 32 vCPUs (AMD EPYC, Intel Xeon).", "r²SCAN+rVV10 force constants by finite differences in VASP (2 atoms): 332 s on 8 vCPUs (AMD EPYC).", "single points on a second search's paths with the learned potential PET-MAD and D3(BJ) (74 atoms): 27 s on 4 vCPUs (AMD EPYC).", "search for open lines to the bond with the learned potential PET-MAD and D3(BJ) (74 atoms): 200 s on 16 vCPUs (AMD EPYC).", "search for an intact product with the learned potential PET-MAD and D3(BJ) (74 atoms): 295 s on 16 vCPUs (AMD EPYC)."]}